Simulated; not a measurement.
{"formula": "Cs2ZnGe3S8", "space_group": "P2_1/c", "property": "relaxed structure and ground state", "method": {"name": "BEEF-vdW", "program": "VASP 6.6.1", "in_general": "The crystal is relaxed with density functional theory in VASP, a plane-wave PAW code, using BEEF-vdW, a nonlocal van der Waals functional that was trained on molecules, solids and surfaces, with spin. DFT starts from a learned potential's guess (PET-MAD or PET-OMat) where that lies near the starting structure, and from the starting structure too where the guess goes far. A few collinear magnetic orders are tried wherever a moment survives, and the relaxation keeps the starting symmetry unless such an order lowers it. All this is at 0 K, for perfectly ordered crystals, without zero-point energy, spin–orbit coupling or a Hubbard U. VASP gives the energies, forces and stresses, and our own optimiser moves the atoms and the cell, with the stress corrected for the finite cutoff."}, "caution": "Some of these results are doubtful; see the notes after them.", "structure": {"cell": {"a": 7.43, "b": 17.351, "c": 15.852, "beta": 123.19}, "sites": [["Cs", "4e", 0.1649, 0.0609, 0.3929], ["Cs", "4e", 0.2324, 0.6532, 0.4516], ["Zn", "4e", 0.202, 0.1459, 0.7354], ["Ge", "4e", 0.312, 0.6472, 0.7736], ["Ge", "4e", 0.4694, 0.0212, 0.2014], ["Ge", "4e", 0.4822, 0.6841, 0.2118], ["S", "4e", 0.1818, 0.6451, 0.8701], ["S", "4e", 0.1715, 0.5456, 0.6604], ["S", "4e", 0.1782, 0.7487, 0.1653], ["S", "4e", 0.3216, 0.0326, 0.8389], ["S", "4e", 0.313, 0.2376, 0.3311], ["S", "4e", 0.3513, 0.1387, 0.1264], ["S", "4e", 0.3639, 0.566, 0.1364], ["S", "4e", 0.3336, 0.1478, 0.6289]], "relaxed_in": "BEEF-vdW", "starting_structure": "a calculated one from the Open Quantum Materials Database", "before_relaxation": {"space_group": "P2_1/c", "cell": {"a": 7.311, "b": 17.079, "c": 14.728, "beta": 116.02}, "sites": [["Cs", "4e", 0.1329, 0.0613, 0.3893], ["Cs", "4e", 0.2206, 0.6509, 0.4546], ["Zn", "4e", 0.2406, 0.1464, 0.743], ["Ge", "4e", 0.2767, 0.6491, 0.7772], ["Ge", "4e", 0.4628, 0.0204, 0.2021], ["Ge", "4e", 0.4766, 0.6847, 0.2061], ["S", "4e", 0.1095, 0.6475, 0.8701], ["S", "4e", 0.1696, 0.5441, 0.6673], ["S", "4e", 0.1764, 0.7418, 0.175], ["S", "4e", 0.3317, 0.0344, 0.8494], ["S", "4e", 0.3411, 0.2457, 0.3546], ["S", "4e", 0.3617, 0.1408, 0.1315], ["S", "4e", 0.3883, 0.5632, 0.1346], ["S", "4e", 0.3928, 0.149, 0.6312]]}}, "values": {"volume_Å3_per_atom": 30.54, "density_g_per_cm3": 3.13, "formation_energy_eV_per_atom": -0.772, "band_gap_eV": 2.2, "least_direct_gap_eV": 2.2, "magnetic_order": "none"}, "notes_on_the_results": {"notes": ["Relaxed Cs₂ZnGe₃S₈: space group P2_1/c, 56 atoms in the primitive cell, 30.54 Å³ per atom, 3.13 g/cm³", "Neighbours: Cs1 has 9 S at 3.57 to 4.15 Å [1 more S at 4.46 Å]. Cs2 has 10 S at 3.68 to 4.33 Å [1 more S at 4.64 Å]. Zn has 4 S (1 at 2.37, 2 at 2.39 and 1 at 2.40 Å) [ZnS₄ tetrahedron]. Ge1, Ge2 and Ge3 have 4 S at 2.19 to 2.32 Å [GeS₄ tetrahedron, angles 95 to 117°]. S1 has 1 Ge at 2.21 Å, 1 Zn at 2.39 Å (Ge–S–Zn 109°) and 2 Cs at 3.60 and 3.68 Å. S2 and S7 have 2 Ge at 2.26 to 2.32 Å (84 to 102° apart) and 3 Cs at 3.70 to 4.27 Å. S3 and S6 have 2 Ge at 2.25 to 2.31 Å (85 to 102° apart) and 2 Cs at 3.81 to 4.00 Å. S4 has 1 Ge at 2.19 Å, 1 Zn at 2.40 Å (Ge–S–Zn 102°) and 3 Cs (1 at 3.79, 1 at 3.83 and 1 at 3.91 Å). S5 has 1 Ge at 2.19 Å, 1 Zn at 2.39 Å (Ge–S–Zn 103°) and 3 Cs (1 at 3.57, 1 at 3.76 and 1 at 4.33 Å). S8 has 1 Ge at 2.21 Å, 1 Zn at 2.37 Å (Ge–S–Zn 107°) and 1 Cs at 3.57 Å. The shortest Ge–Ge distance is 3.08 Å and Zn–Ge 3.56 Å.", "DFT ends in this structure from a learned potential's guess. From the starting structure it ends in a similar one, which isn't clearly lower.", "Formation energy: −0.772 eV per atom, from bcc Cs (space group Im-3m), hcp Zn (space group P6_3/mmc), Ge (space group Fd-3m) and orthorhombic S₈ (space group Fddd).", "Magnetism: no moments survive from a start with parallel spins.", "Band gap (BEEF-vdW): 2.20 eV, direct, at Γ."]}, "run_times": {"this_calculation": ["The learned potential PET-MAD, first guess at the structure, which DFT may not use (56 atoms): 15 s on 4 vCPUs (Intel Xeon).", "VASP, BEEF-vdW single point, 4 runs (56 atoms): from 10 min (4 k-points, spin-polarised, light settings) to 24 min (16 k-points) on 32 vCPUs, summing to 68 min.", "The learned potential PET-OMat, finite-difference Hessian to precondition DFT's relaxation, 4 runs (56 atoms): 18 to 28 s each on 4 vCPUs, summing to 89 s.", "VASP, BEEF-vdW relaxation, 4 runs (56 atoms): from 17 min (3 k-points, 3 steps) to 62 min (3 k-points, 12 steps) on 32 vCPUs, summing to 2.2 h.", "VASP, BEEF-vdW single point with band energies (56 atoms, 6 k-points, bands at 38 k-points): 62 min on 32 vCPUs (AMD EPYC).", "Together these used 139 vCPU-hours."]}}